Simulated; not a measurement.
{"formula": "Ca2Ir2ZnGe3", "space_group": "Cm", "property": "relaxed structure and formation energy", "method": {"name": "r²SCAN", "program": "dft", "known_error": "On alloys and other crystals with few anions or none in our tests, it missed measured formation enthalpies by 0.05 eV per atom and volumes by 1.5% on average. Its competing phases and elements may have used any of our builds. Put on one zero, their energies agreed within 0.13 meV per atom in nine of ten, but about one magnetic run in fifty ended in another state."}, "notes": ["A learned potential took the relaxation's first steps, and DFT finished it. No distortion of lower symmetry was looked for, except any that an order of spins or orbitals brings, so the crystal may be unstable against one.", "The values with spin–orbit coupling rest on a further run, with no atom moved. All the others leave it out.", "The hull is built from a list of measured and predicted phases of these elements, in the same method. Most of those were relaxed by a learned potential and then loosely by DFT, which in a few left the potential's cell as it was.", "In our tests the cohesive energies of 22 transition metals missed by 0.4 eV per atom on average, and a compound carries its elements' errors in proportion.", "The states at the Fermi level are averaged over about 0.1 eV.", "A label such as Ca1 counts that element's sites, in the structure's order.", "The formation energy is relative to fcc Ca, fcc Ir, hcp Zn and diamond Ge.", "Our list of phases has no other structure of this formula, so none was compared."], "structure": {"cell": {"a": 10.528, "b": 4.149, "c": 6.93, "beta": 90.76}, "sites": [["Ca", "2a", 0, 0, 0], ["Ca", "2a", 0.1368, 0, 0.5028], ["Ir", "2a", 0.2774, 0, 0.9947], ["Ir", "2a", 0.8582, 0, 0.5193], ["Zn", "2a", 0.417, 0, 0.3056], ["Ge", "2a", 0.4177, 0, 0.6953], ["Ge", "2a", 0.7152, 0, 0.8103], ["Ge", "2a", 0.7326, 0, 0.2075]], "relaxed_in": "r²SCAN", "before_relaxation": {"source": "a calculated one from the Open Quantum Materials Database", "space_group": "Cm", "cell": {"a": 10.504, "b": 4.175, "c": 7.009, "beta": 90.79}, "sites": [["Ca", "2a", 0, 0, 0], ["Ca", "2a", 0.1385, 0, 0.4991], ["Ir", "2a", 0.2783, 0, 0.99], ["Ir", "2a", 0.8586, 0, 0.5127], ["Zn", "2a", 0.4212, 0, 0.3007], ["Ge", "2a", 0.4212, 0, 0.6927], ["Ge", "2a", 0.7169, 0, 0.8039], ["Ge", "2a", 0.728, 0, 0.2029]]}}, "values": {"formation_energy_eV_per_atom": -0.585, "energy_above_hull_meV_per_atom": 109, "cohesive_energy_eV_per_atom": 4.53, "band_gap_eV": 0.0, "states_at_fermi_level_per_eV_per_atom": 0.42, "unenhanced_sommerfeld_coefficient_mJ_per_K2_per_mol_of_atoms": 0.99, "density_g_per_cm3": 8.21, "volume_Å3_per_atom": 18.92, "magnetic_order": "none", "formation_energy_with_spin_orbit_eV_per_atom": -0.579, "band_gap_with_spin_orbit_eV": 0.0, "states_at_fermi_level_with_spin_orbit_per_eV_per_atom": 0.41, "dimensions_of_bonding": 3, "is_polar": true, "nearest_neighbours_Å": {"Ir–Ge": 2.48, "Ir–Zn": 2.59, "Ca–Ir": 2.92}, "neighbours": {"Ca1": "3 Ir (1 at 2.92 and 2 at 3.13 Å), 8 Ge at 3.08 to 3.50 Å, 2 Zn at 3.10 Å and 2 Ca at 3.75 Å [1 more Ir at 3.63 Å]", "Ca2": "3 Ir (1 at 2.94 and 2 at 3.12 Å), 7 Ge at 3.08 to 3.39 Å, 3 Zn (1 at 3.27 and 2 at 3.38 Å) and 2 Ca at 3.75 Å [1 more Ir at 3.70 Å]", "Ir1": "5 Ge (2 at 2.52, 1 at 2.56 and 2 at 2.59 Å), 1 Zn at 2.59 Å and 3 Ca (1 at 2.92 and 2 at 3.13 Å)", "Ir2": "4 Ge (2 at 2.48, 1 at 2.52 and 1 at 2.53 Å), 2 Zn at 2.63 Å and 3 Ca (1 at 2.94 and 2 at 3.12 Å)", "Zn": "3 Ir (1 at 2.59 and 2 at 2.63 Å), 3 Ge (1 at 2.70 and 2 at 2.92 Å) and 5 Ca (2 at 3.10, 1 at 3.27 and 2 at 3.38 Å)", "Ge1": "3 Ir (2 at 2.48 and 1 at 2.56 Å), 1 Zn at 2.70 Å, 5 Ca (2 at 3.08, 1 at 3.23 and 2 at 3.39 Å) and 3 Ge (2 at 3.09 and 1 at 3.22 Å)", "Ge2": "3 Ir (2 at 2.52 and 1 at 2.53 Å), 3 Ge (1 at 2.76 and 2 at 3.09 Å) and 5 Ca (2 at 3.08, 1 at 3.26 and 2 at 3.35 Å) [1 more Ge at 3.22 Å]", "Ge3": "3 Ir (1 at 2.52 and 2 at 2.59 Å), 1 Ge at 2.76 Å, 2 Zn at 2.92 Å and 5 Ca (2 at 3.09, 1 at 3.18 and 2 at 3.50 Å) [1 more Zn at 3.40 Å]"}, "shortest_distances_of_other_pairs_Å": {"Ir–Ir": 3.99}, "lowest_mixture_of_other_formulas": [{"formula": "CaIr2Ge2", "space_group": "I4/mmm", "share_of_atoms": 0.625, "formation_energy_eV_per_atom": -0.736, "structure_is_from": "the Materials Project"}, {"formula": "CaZnGe", "space_group": "P6_3/mmc", "share_of_atoms": 0.375, "formation_energy_eV_per_atom": -0.624, "structure_is_from": "the Materials Project"}], "energy_above_that_mixture_meV_per_atom": 109}, "notes_on_the_results": {"notes": ["No lower state came from starting with parallel or opposed spins."]}, "run_times": {"relaxation_and_ground_state": ["The learned potential PET-MAD, first guess at the structure, which DFT may not use (8 atoms): 10 s on 4 vCPUs (AMD EPYC).", "r²SCAN single point, 9 runs (8 atoms): from 13 s (240 k-points, light settings) to 29 s (225 k-points, spin-polarised, light settings) on 4 vCPUs (AMD EPYC), summing to 3.2 min.", "r²SCAN single point, 5 runs: from 12 s (8 atoms, 576 k-points) to 27 s (16 atoms, 120 k-points, spin-polarised, light settings) on 16 vCPUs (AMD EPYC), summing to 91 s.", "r²SCAN relaxation (8 atoms, 288 k-points, 7 steps): 16 s on 16 vCPUs (AMD EPYC).", "r²SCAN single point with band energies (8 atoms, 288 k-points, bands at 424 k-points): 18 s on 16 vCPUs (AMD EPYC).", "r²SCAN single point with density of states (8 atoms, 144 k-points, 1,152-point k-mesh for the density of states): 17 s on 16 vCPUs (AMD EPYC).", "r²SCAN+SOC single point with density of states (8 atoms, 144 k-points, 1,152-point k-mesh for the density of states): 58 s on 16 vCPUs (AMD EPYC).", "Together these used 67 vCPU-minutes."]}}